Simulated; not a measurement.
{"formula": "Y2OS2", "space_group": "P2_1/c", "property": "point defect", "of": {"defect": "S on O's site"}, "method": {"name": "DD-RSH-CAM supercell at one k-point, with the atoms held where r²SCAN left them after a search in PBEsol, and corrected for its size", "program": "VASP 6.6.1, with our DFT code for the band gap and the permittivities, and pydefect 0.10.1 for the correction"}, "notes": ["Charges from +2 to −2 were calculated, in a supercell of 60 atoms whose images lie 9.7 Å apart. There, at one mean-value k-point, away from Γ, VASP relaxed 17 defect structures with PBEsol, and then, with r²SCAN, the best at each charge that the defect held. A relaxation stops, often at its first step in the second functional, once it is predicted to gain under 4 meV more in the first or 8 meV in the second, and that gain is counted. One that runs out of steps may have up to 50 meV left. The size correction (after Kumagai and Oba) uses a static permittivity of 15.8 to 17.3 by axis.", "VASP then ran DD-RSH-CAM on four of the defect's structures and on the perfect cell, with the atoms held. Those are the states that were stable in r²SCAN or might become so, and the hybrid hasn't tested any other charge. The valence-band top is the perfect cell's highest level, moved by r²SCAN's step from its k-point to the true top, and the gap of 4.0 eV is DD-RSH-CAM's by our DFT code. DD-RSH-CAM's share of exact exchange falls from 100% at short range to 18% at long range, which is the inverse of the crystal's electronic permittivity, and is half way between at 0.4 Å.", "An electron that might trap itself beside it wasn't sought. Only the nearest neighbours are listed, so longer bonds may be left out.", "In our tests on nine oxides of Zn, Cd or main-group metals, DD-RSH-CAM's gap was always wider than the measured one, by 0.7 eV on average. So this gap may be too wide, and levels may lie nearer one edge or both than is given.", "The remaining notes are on the crystal's structure and ground state.", "The gap in r²SCAN is typically 20 to 30% too narrow, by our tests."], "values": {"host_band_gap_eV": 4.05, "stable_charges": [2, 0], "transition_levels": [{"charges": "+2/0", "above_valence_band_eV": 1.02, "below_conduction_band_eV": 3.03}]}, "structure": {"cell": {"a": 8.282, "b": 6.89, "c": 6.866, "beta": 99.48}, "sites": [["Y", "4e", 0.0757, 0.1444, 0.3217], ["Y", "4e", 0.3612, 0.5541, 0.2497], ["O", "4e", 0.1166, 0.0872, 0.6494], ["S", "4e", 0.1801, 0.6335, 0.5758], ["S", "4e", 0.4241, 0.2234, 0.4694]], "relaxed_in": "r²SCAN", "starting_structure": "a measured one from the Crystallography Open Database"}, "ground_state": {"method": "r²SCAN", "program": "our DFT code", "energy_above_hull_meV_per_atom": 11, "magnetic_order": "none"}, "notes_on_the_results": {"notes": ["As the Fermi level rises through the gap, the defect's charge goes from +2 to 0. (+2/0) lies 1.02 eV above the valence-band top and 3.03 eV below the conduction-band bottom. It takes more than one electron at once (negative U), and there the charge +1 lies 0.35 eV higher. No negative state was found to be stable in the gap.", "Counting from the valence-band top, the study from r²SCAN's energies, in HSE06's gap of 3.6 eV, has (+2/0) at 0.71 eV. That puts (+2/0) 2.87 eV below HSE06's conduction-band bottom.", "At a charge of 0, it has 4 Y at 2.51 to 2.58 Å and 1 O at 3.03 Å, where O had 4 Y at 2.25 to 2.29 Å and 1 O at 2.84 Å. At a charge of +2, it has 1 S at 2.08 Å, where O had 4 Y at 2.25 to 2.29 Å (of which 4 Y are now 2.57 to 3.58 Å away), and lies 1.2 Å off the site, and one Y atom has moved 0.7 Å away from the defect's site."], "on_the_method": {"known_error": "This sort of defect wasn't checked systematically, but donors' levels deeper than 0.1 eV were 0.4 eV from measured ones on average, and anion vacancies' 0.2 eV."}}, "run_times": {"this_property": ["Our DFT code, r²SCAN DFPT permittivity and Born charges with their ground state (20 atoms, 24 k-points, further k-points of its own for the field's response): 24 s on 16 vCPUs (AMD EPYC).", "Our DFT code, RPA@r²SCAN dielectric matrix at one q-point with its ground state (20 atoms, 2 k-points, 1,612 empty bands, 150 eV screening cutoff): 54 s on 16 vCPUs (AMD EPYC).", "Our DFT code, DD-RSH-CAM single point (20 atoms, 24 k-points): 2.0 min on 16 vCPUs (AMD EPYC).", "Our DFT code, DD-RSH-CAM's screened stand-in single point with band energies (20 atoms, 24 k-points, bands at 1 k-point): 2.9 min on 16 vCPUs (AMD EPYC).", "Our DFT code, r²SCAN single point (20 atoms, 24 k-points): 11 s on 4 vCPUs (AMD EPYC).", "Our DFT code, HSE06 single point with band energies (20 atoms, 24 k-points, bands at 1 k-point): 1.8 min on 16 vCPUs (AMD EPYC).", "Our DFT code, r²SCAN single point with band energies (20 atoms, 54 k-points, bands at 4 k-points): 18 s on 4 vCPUs (AMD EPYC).", "Our DFT code, r²SCAN DFPT Γ-point phonons, permittivity and Born charges with their ground state (20 atoms, 24 k-points, further k-points of its own for the field's response): 55 s on 16 vCPUs (AMD EPYC).", "pydefect, finite-size charge corrections, 25 runs: 2 to 9 s each on 4 vCPUs (AMD EPYC), summing to 83 s.", "Its runs, timed or not, include those on the perfect crystal, and the semilocal search for the defect's structures."]}}